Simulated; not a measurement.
{"formula": "Co4Si", "space_group": "P-1", "property": "electric field gradients and quadrupole couplings", "method": {"name": "r²SCAN", "program": "dft", "known_error": "In our tests on 74 crystals, none a known magnet or with a U, 83 quadrupole couplings lay typically 10% from the measured ones, but small ones can be far off, and in four salts with nearly degenerate d orbitals Fe's Mössbauer splittings were mostly 1.6 to 3 times too large."}, "notes": ["The gradients are for atoms at rest. Vzz is the tensor's principal value of largest size. A coupling is the size of eQVzz/h, for the isotope's tabulated quadrupole moment Q (Stone, IAEA, INDC(NDS)-0833, 2021). A site's number counts its element's sites in the structure's order.", "The gradients are those of the magnetic state, whose order, uneven filling of the orbitals or slight distortion can give a site a gradient or an asymmetry that the structure's symmetry forbids. Where it makes a site's atoms differ, the largest is given. An NQR line leaves out the hyperfine field of that order, which would split it.", "The remaining notes are on the crystal's structure and ground state.", "r²SCAN puts the magnetic metals Cr, Fe and Co too low in energy beside many of their compounds, so one that has been made can seem unstable, most of all where that element is among its competing phases.", "r²SCAN can give a metal moments that are too large, or that the real one lacks, and can choose the wrong order."], "caution": "Some of these results are doubtful; see the notes after them.", "structure": {"cell": {"a": 4.305, "b": 6.491, "c": 8.39, "alpha": 104.85, "beta": 90.12, "gamma": 109.36}, "sites": [["Co", "2i", 0.004, 0.349, 0.374], ["Co", "2i", 0.0875, 0.8554, 0.1241], ["Co", "2i", 0.1135, 0.5452, 0.8751], ["Co", "2i", 0.195, 0.0522, 0.6206], ["Co", "2i", 0.2192, 0.7524, 0.3776], ["Co", "2i", 0.2916, 0.2592, 0.1215], ["Co", "2i", 0.3131, 0.95, 0.8768], ["Co", "2i", 0.389, 0.4473, 0.6245], ["Si", "2i", 0.402, 0.1534, 0.3665], ["Si", "2i", 0.4874, 0.6583, 0.1281]], "relaxed_in": "r²SCAN", "starting_structure": "a calculated one from the Alexandria database"}, "values": {"sites": {"Co1": {"Vzz_1e21_V_per_m2": 1.36, "asymmetry": 0.34, "Vzz_axis": "towards a neighbouring Co", "isotope": "59Co", "quadrupole_coupling_size_MHz": 13.8, "highest_NQR_line_MHz": 2.92}, "Co2": {"Vzz_1e21_V_per_m2": -0.73, "asymmetry": 0.5, "Vzz_axis": "at 37° to its shortest bond (to Co)", "isotope": "59Co", "quadrupole_coupling_size_MHz": 7.45, "highest_NQR_line_MHz": 1.55}, "Co3": {"Vzz_1e21_V_per_m2": 1.68, "asymmetry": 0.64, "Vzz_axis": "at 90° to its shortest bond (to Co)", "isotope": "59Co", "quadrupole_coupling_size_MHz": 17.1, "highest_NQR_line_MHz": 3.5}, "Co4": {"Vzz_1e21_V_per_m2": 2.03, "asymmetry": 0.42, "Vzz_axis": "towards a neighbouring Si", "isotope": "59Co", "quadrupole_coupling_size_MHz": 20.6, "highest_NQR_line_MHz": 4.33}, "Co5": {"Vzz_1e21_V_per_m2": 2.72, "asymmetry": 0.77, "Vzz_axis": "at 78° to its shortest bond (to Co)", "isotope": "59Co", "quadrupole_coupling_size_MHz": 27.6, "highest_NQR_line_MHz": 5.54}, "Co6": {"Vzz_1e21_V_per_m2": 1.09, "asymmetry": 0.1, "Vzz_axis": "at 59° to its shortest bond (to Si)", "isotope": "59Co", "quadrupole_coupling_size_MHz": 11.1, "highest_NQR_line_MHz": 2.38}, "Co7": {"Vzz_1e21_V_per_m2": 0.99, "asymmetry": 0.9, "Vzz_axis": "at 24° to its shortest bond (to Si)", "isotope": "59Co", "quadrupole_coupling_size_MHz": 10.1, "highest_NQR_line_MHz": 1.96}, "Co8": {"Vzz_1e21_V_per_m2": -3.11, "asymmetry": 0.6, "Vzz_axis": "towards a neighbouring Co", "isotope": "59Co", "quadrupole_coupling_size_MHz": 31.6, "highest_NQR_line_MHz": 6.51}, "Si1": {"Vzz_1e21_V_per_m2": 0.38, "asymmetry": 0.73}, "Si2": {"Vzz_1e21_V_per_m2": 1.28, "asymmetry": 0.76}}}, "ground_state": {"method": "r²SCAN", "program": "dft", "energy_above_hull_meV_per_atom": 73, "magnetic_order": "ferromagnetic"}, "notes_on_the_results": {"notes": ["By Löwdin's projections, Co4's d orbitals hold 7.85 electrons, and dxy + dx²−y² − (dxz + dyz)/2 − dz² is +0.08, with z along the axis of Vzz; Co5's d orbitals hold 7.83 electrons, and dxy + dx²−y² − (dxz + dyz)/2 − dz² is +0.06, with z along the axis of Vzz; Co8's d orbitals hold 7.82 electrons, and dxy + dx²−y² − (dxz + dyz)/2 − dz² is −0.10, with z along the axis of Vzz. These counts move charge from anions to cations, so they compare only between sites with like neighbours, and to about 0.03 electron. A positive imbalance makes Vzz more positive, but uneven p orbitals, which aren't counted, often outweigh it.", "At Si1 and Si2, a coarser mesh of k-points may change the gradient by up to a quarter, or by 0.04 × 10²¹ V/m² where it is small.", "Where the asymmetry is near 1, Vzz's sign and axis say little."]}, "run_times": {"this_property": ["r²SCAN single point with electric field gradients, 2 runs (20 atoms, spin-polarised): 4.7 min (480 k-points) and 25 min (1,050 k-points) on 16 vCPUs (AMD EPYC).", "r²SCAN single point (20 atoms, 480 k-points, spin-polarised): 4.9 min on 16 vCPUs (AMD EPYC).", "Together these used 9.1 vCPU-hours."]}}